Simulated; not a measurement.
{"formula": "Ca3Zn3Te2O12", "space_group": "Ia-3d", "property": "point defect", "of": {"defect": "Zn vacancy"}, "method": {"name": "HSE06 supercell at one k-point, with the atoms held where r²SCAN left them after a search in PBEsol, and corrected for its size", "program": "VASP 6.6.1, with our DFT code for the band gap and the permittivities, and pydefect 0.10.1 for the correction", "known_error": "This sort of defect wasn't checked systematically, but donors' levels deeper than 0.1 eV were 0.3 eV from measured ones on average, and anion vacancies' 0.5 eV; it binds localised holes less deeply than our study in r²SCAN, by up to 2 eV in the widest gaps."}, "notes": ["VASP then ran HSE06 on six of the defect's structures and on the perfect cell, with the atoms held. Those are the states that were stable in r²SCAN or might become so, and the hybrid hasn't tested any other charge. The valence-band top is the perfect cell's highest level, moved by r²SCAN's step from its k-point to the true top, and the gap of 4.2 eV is HSE06's by our DFT code. These values leave out spin–orbit coupling, which hardly changes the ground state's gap.", "At a charge of 0 or above, the vacancy's holes can bond the anions around it in many ways. So further starting structures brought those anions together, or moved one towards the empty site. The most promising new structures, if any, were also relaxed in r²SCAN, and count where it finds them clearly lower. A still lower one isn't ruled out.", "Only the nearest neighbours are listed, so longer bonds may be left out.", "The remaining notes are on the crystal's structure and ground state.", "The gap in r²SCAN is typically 20 to 30% too narrow, by our tests."], "caution": "Some of these results are doubtful; see the notes after them.", "structure": {"cell": {"a": 12.575}, "sites": [["Ca", "24c", 0.125, 0, 0.25], ["Zn", "24d", 0.375, 0, 0.25], ["Te", "16a", 0, 0, 0], ["O", "96h", 0.0268, 0.0499, 0.6429]], "relaxed_in": "r²SCAN", "starting_structure": "a measured one from the Crystallography Open Database"}, "values": {"host_band_gap_eV": 4.23, "stable_charges": null, "transition_levels": [{"charges": "+4/+2", "above_valence_band_eV": null, "below_conduction_band_eV": null}, {"charges": "+2/+1", "above_valence_band_eV": 1.39, "below_conduction_band_eV": 2.84}, {"charges": "+1/-1", "above_valence_band_eV": null, "below_conduction_band_eV": null}, {"charges": "-1/-2", "above_valence_band_eV": 1.61, "below_conduction_band_eV": 2.62}]}, "ground_state": {"method": "r²SCAN", "program": "our DFT code", "energy_above_hull_meV_per_atom": 0, "magnetic_order": "none"}, "notes_on_the_results": {"notes": ["Charges from +4 to −2 were calculated, in a supercell of 80 atoms whose images lie 10.9 Å apart. There, at one mean-value k-point, away from Γ, VASP relaxed 43 defect structures with PBEsol, and then, with r²SCAN, the best at each charge that the defect held. A relaxation stops, often at its first step in the second functional, once it is predicted to gain under 4 meV more in the first or 8 meV in the second, and that gain is counted. One that runs out of steps may have up to 50 meV left. The size correction (after Kumagai and Oba) uses a static permittivity of 10.1.", "The study in r²SCAN has these doubts. The closed shell at a charge of 0 came out unstable beside a stable open one, from whose structure it wasn't started. So a lower form or spin of it may have been missed, and its energy and levels aren't settled. By this method a hole also traps itself in the perfect crystal, by 0.45 eV, so no more than the rest of its depth binds it to the defect. The hybrid ran only on its structures, so a level beside a charge of 0 isn't settled here either.", "As the Fermi level rises through the gap, the defect's charge seems to go from +4 to +2, then +1, then −1, then −2. (+4/+2) isn't settled: at a charge of +3, no state was found that holds its electron, but with a calculated band mass of 0.39 free-electron masses that would be bound too tightly for a hydrogen-like model. Whatever that state's energy, the charges +4 and +2 cross 0.48 eV above the valence-band top and 3.75 eV below the conduction-band bottom. The charge of +2 may not be stable at all, since the state at a charge of +3 may lie lower. (+2/+1) lies 1.39 eV above the valence-band top and 2.84 eV below the conduction-band bottom. (+1/−1) isn't settled, and came out 1.50 eV above the valence-band top and 2.74 eV below the conduction-band bottom. It takes more than one electron at once (negative U), and there the charge 0 lies 0.68 eV higher. (−1/−2) lies 1.61 eV above the valence-band top and 2.62 eV below the conduction-band bottom.", "Counting from the valence-band top, the study from r²SCAN's energies, in the same gap, has (+4/+2) unsettled at 0.42 eV; (+2/+1) at 1.24 eV; (+1/−1) unsettled at 1.27 eV; (−1/−2) at 2.00 eV. That study's energy at a charge of −1 isn't plain r²SCAN's, whose self-interaction tends to spread a carrier. The trapped hole's energy is taken from its orbital, as calculated in the same structure without that carrier. Not all of that study's levels are settled.", "At a charge of −2, its 4 nearest O (at first 1.93 Å away) move about 0.05 Å outwards. At a charge of −1, with one unpaired electron and 74% of the atoms' spin on one O, its 4 nearest O (at first 1.93 Å away) move about 0.05 Å outwards. At a charge of +1, with one unpaired electron and 85% of the atoms' spin on two O, one O atom nearby moves 1.7 Å, and then has 1 O at 1.38 Å. At a charge of +2, one O atom nearby moves 1.9 Å, into the empty site, and then has 2 O at 1.42 to 1.51 Å. At a charge of +4, one O atom nearby moves 1.8 Å, into the empty site, and then has 2 O at 1.43 Å, while one other O atom moves 1.6 Å towards the site, and 4 atoms have between them formed 3 O–O bonds of 1.43 Å.", "At a charge of +1, HSE06 leaves a force of 2.2 eV/Å, net of any in the perfect cell, on an atom, so that state might gain up to some tenths of an eV by relaxing. With self-interaction taken out, the study in r²SCAN traps a hole 2.00 eV from the valence-band top, at a charge of −1. Methods can differ by half an eV or more on such a carrier, even on one structure.", "HSE06 often makes so wide a gap too narrow, by a few tenths of an eV or, in the widest, by over 2 eV, so levels may lie further from one edge or both than is given, and one just inside the true gap may be missed."]}, "run_times": {"this_property": ["Our DFT code, r²SCAN single point (80 atoms, 3×3×3 k-mesh): 11 s on 16 vCPUs (AMD EPYC).", "Our DFT code, HSE06 single point (80 atoms, 2×2×2 k-mesh): 2.8 min on 32 vCPUs (AMD EPYC).", "Our DFT code, r²SCAN single point with band energies (80 atoms, 3×3×3 k-mesh, bands at 4 k-points): 17 s on 16 vCPUs (AMD EPYC).", "Our DFT code, r²SCAN DFPT Γ-point phonons, permittivity and Born charges with their ground state (80 atoms, 3×3×3 k-mesh, further k-points of its own for the field's response): 24 min on 16 vCPUs (Intel Xeon).", "pydefect, finite-size charge corrections, 56 runs: 2 to 4 s each on 4 vCPUs, summing to 2.4 min.", "Its runs, timed or not, include those on the perfect crystal, and the semilocal search for the defect's structures."]}}